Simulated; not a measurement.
{"formula": "Zr6B2CS3", "space_group": "C2/m", "property": "Bader charges", "method": {"name": "r²SCAN, with Bader's analysis of the density", "program": "our DFT code", "known_error": "In our tests on over 100 crystals, our DFT code's and VASP's mean charges of an element differed by 0.01 e in the median, and by about 0.3 e at most, in perchlorates, where our DFT code's match a calculation with all the electrons."}, "notes": ["Sites are numbered by element in the order of the structure's list, and are given only where an element's atoms differ by 0.05 e or more.", "A Bader charge is not an oxidation state: in a salt it's usually smaller, and in an alloy it also counts how the atoms share the space.", "Our own script averages the atoms' charges, and gives any maximum of the density on a bond between two like atoms of a non-metal or metalloid to those atoms.", "Electrons between the atoms, as in an electride, count as an atom's unless the density has a maximum there."], "values": {"mean_charges_e": {"Zr": 1.78, "B": -2.12, "C": -2.18, "S": -1.41}, "charges_of_unlike_sites_e": {"Zr1": 1.77, "Zr2": 1.74, "Zr3": 1.81}, "mean_basin_volumes_Å3": {"Zr": 13.1, "B": 16.9, "C": 15.7, "S": 22.0}}, "structure": {"cell": {"a": 15.841, "b": 3.503, "c": 7.311, "beta": 106.7}, "sites": [["Zr", "4i", 0.1559, 0, 0.1042], ["Zr", "4i", 0.1753, 0, 0.5613], ["Zr", "4i", 0.4905, 0, 0.7785], ["B", "4i", 0.3343, 0, 0.669], ["C", "2a", 0, 0, 0], ["S", "2c", 0, 0, 0.5], ["S", "4i", 0.3332, 0, 0.1666]], "relaxed_in": "r²SCAN", "starting_structure": "a calculated one from the Alexandria database"}, "ground_state": {"method": "r²SCAN", "program": "our DFT code", "energy_above_hull_meV_per_atom": 40, "magnetic_order": "none"}, "run_times": {"this_property": ["Our DFT code, r²SCAN single point with Bader charges (12 atoms, 525 k-points): 14 s on 16 vCPUs (AMD EPYC)."]}}